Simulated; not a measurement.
{"formula": "Hf6FeGa2", "space_group": "P-62m", "property": "altermagnetism and spin splitting", "method": {"name": "r²SCAN", "program": "dft", "known_error": "Its classing of a given order agreed with a second analysis for all 137 antiferromagnets in our tests, so it is as sure as the calculated order and structure."}, "notes": ["The values leave out spin–orbit coupling.", "The remaining notes are on the crystal's structure and ground state.", "r²SCAN puts the magnetic metals Cr, Fe and Co too low in energy beside many of their compounds, so one that has been made can seem unstable, most of all where that element is among its competing phases.", "r²SCAN can give a metal moments that are too large, or that the real one lacks, and can choose the wrong order."], "caution": "The crystal's structure or ground state is in some doubt; see the notes after the results.", "values": {"is_altermagnet": false, "largest_spin_moment_within_a_sphere_μB": 1.31}, "structure": {"cell": {"a": 7.727, "c": 3.337}, "sites": [["Hf", "3f", 0.3971, 0, 0], ["Hf", "3g", 0.7489, 0, 0.5], ["Fe", "1a", 0, 0, 0], ["Ga", "2d", "1/3", "2/3", 0.5]], "relaxed_in": "r²SCAN", "starting_structure": "a calculated one from the Materials Project"}, "ground_state": {"method": "r²SCAN", "program": "dft", "energy_above_hull_meV_per_atom": 33, "magnetic_order": "antiferromagnetic"}, "notes_on_the_results": {"notes": ["In the calculated order, spins are parallel out to 6.67 Å, and opposed in 2/3 of the Fe–Fe pairs at 7.73 Å and in 2/3 at 8.42 Å. The real crystal's pattern can be another.", "It isn't an altermagnet, since a translation takes one spin's atoms to the other's, which makes the two spins' bands the same at every k-point. None of the orders that were searched is one.", "The remaining notes are on the crystal's structure and ground state.", "In its magnetic order, a distortion shifts atoms by up to 0.02 Å, which is averaged out in the structure that is given."]}}